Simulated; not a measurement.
{"formula": "AgZrSi2O7", "space_group": "C2", "property": "surface energy and band edges", "of": {"face": "(2 0 -1)", "termination": "half a plane of O, with O at 0.59 Å and O at 1.25 Å beneath it as cut"}, "method": {"name": "r²SCAN on a slab", "program": "dft"}, "notes": ["The cut leaves half of one plane on each side, and a face that ends in a whole plane can have very different values.", "The slab is bare and stoichiometric. A learned potential (PET-OMat) chose its cut and starting positions, from which r²SCAN relaxed it, with its middle held.", "The remaining notes are on the crystal's structure and ground state.", "r²SCAN can choose the wrong magnetic order, or give one to a crystal that really has none."], "caution": "The crystal's structure or ground state is in some doubt; see the notes after the results.", "structure": {"cell": {"a": 6.837, "b": 8.579, "c": 4.77, "beta": 103.77}, "sites": [["Ag", "2a", 0, 0, 0], ["Zr", "2a", 0, 0.6168, 0], ["Si", "4c", 0.2041, 0.2903, 0.4141], ["O", "2b", 0, 0.2321, 0.5], ["O", "4c", 0.1214, 0.8015, 0.2866], ["O", "4c", 0.1718, 0.4559, 0.251], ["O", "4c", 0.2463, 0.6535, 0.7999]], "relaxed_in": "r²SCAN", "starting_structure": "a calculated one from the Open Quantum Materials Database", "slab": {"atoms": 132, "thickness_A": 18.4, "surface_cell": {"a": 8.58, "b": 10.33, "gamma": 90.0}}}, "values": {"surface_energy_J_per_m2": null, "ionisation_energy_eV": null, "electron_affinity_eV": null}, "ground_state": {"method": "r²SCAN", "program": "dft", "energy_above_hull_meV_per_atom": 72, "magnetic_order": "antiferromagnetic"}, "notes_on_the_results": {"notes": ["The slab, or the cell that it's set against, may not have kept the crystal's state of spins and orbitals, since the slab has under a quarter of that cell's gap. More than 3.5 Å below the face, neighbouring atoms move 0.9 Å against each other as the slab relaxes, so it may no longer be a piece of this crystal. So its figures are unreliable, and none is given as a value.", "The cut breaks 4.5 Zr–O (2.15 Å) and 2.3 Si–O (1.62 Å) bonds per nm², besides 4.5 Ag–O (2.81 Å) contacts, for the two new faces together.", "The remaining notes are on the crystal's structure and ground state.", "Without a U, the gap in r²SCAN of a compound with moments on an open d shell can be several times too narrow."], "on_the_method": {"known_error": "None applies, since it gives no value."}}, "run_times": {"this_property": ["The learned potential PET-OMat, first guess at the structure, which DFT may not use (22 atoms): 11 s on 4 vCPUs (Intel Xeon).", "The learned potential PET-OMat, screening and relaxations of candidate slabs, 6 runs: from 99 s (at most 96 atoms, 1 face) to 14 min (at most 96 atoms, 10 faces) on 16 vCPUs, summing to 35 min.", "r²SCAN single point, 29 runs (spin-polarised): from 12 s (22 atoms, 120 k-points) to 32 min (132 atoms, 42 k-points, cell with vacuum) on 16 vCPUs, summing to 4.1 h.", "r²SCAN single point, 2 runs (132 atoms, 42 k-points, spin-polarised, cell with vacuum): 14 to 17 min each on 32 vCPUs (Intel Xeon).", "r²SCAN relaxation in a fixed cell, 18 runs (spin-polarised, cell with vacuum): from 2.2 min (88 atoms, 9 k-points, 6 steps) to 55 min (132 atoms, 20 k-points, 8 steps) on 16 vCPUs, summing to 3.2 h.", "r²SCAN single point with band energies, 2 runs (132 atoms, 42 k-points, bands at 17 k-points, spin-polarised, cell with vacuum): 18 to 19 min each on 32 vCPUs (Intel Xeon).", "r²SCAN single point with band energies, 2 runs (spin-polarised): 19 s (22 atoms, 72 k-points, bands at 1 k-point) and 17 min (132 atoms, 36 k-points, bands at 14 k-points, cell with vacuum) on 16 vCPUs.", "r²SCAN single point with band energies (22 atoms, 24 k-points, bands at 1 k-point, spin-polarised): 25 s on 4 vCPUs (Intel Xeon).", "HSE06 single point with band energies (22 atoms, 24 k-points, bands at 6 k-points, spin-polarised): 33 s on 16 vCPUs (AMD EPYC).", "Together these used 167 vCPU-hours.", "These runs were for 7 cuts of its faces together."]}}